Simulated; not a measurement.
{"conductor": "W (bcc)", "boundary": "Σ13 (510)[001] symmetric tilt boundary", "disorientation_deg": 22.6, "guest": "O", "series": ["The resistance that guests add to the Σ13 (510)[001] symmetric tilt boundary of W (bcc)", "The resistance that O adds to conductors' grain boundaries"], "method": "Landauer transmission at zero bias between two semi-infinite perfect crystals, from plane-wave PAW DFT in our DFT code, in r²SCAN, PBEsol, LAK (the meta-GGA of Lebeda, Aschebrock and Kümmel) and PBEsol+SOC (with spin–orbit coupling), all on one structure. The junction's potential comes from a slab of 81 atoms, with about 15 Å or more of each crystal, k-points that span 38 Å or more, a Gaussian smearing of 0.1 eV and no search for lower electronic states. Each crystal's potential comes from a bulk run of its own. The plane waves fade out smoothly around 540 eV in r²SCAN, 510 eV in PBEsol, 570 eV in LAK and 510 eV in PBEsol+SOC. The conductance per area, G, is averaged over the electrons' energies at 300 K, with the atoms at rest, and is summed over 1,419 inequivalent k-points in r²SCAN, which the program refined. With G₁ and G₂ the perfect crystals' ballistic conductances, the specific resistance is 1/G − (1/G₁ + 1/G₂)/2, a formula that takes the arriving electrons' directions to be randomised. 1 fΩ m² is 10⁻¹⁵ Ω m². Those sizes and methods are of the cell with 3.91 guests per nm². The clean boundary has the same cutoffs, in its own repeat.", "structure_found_by": "The clean boundary is flat, ordered and at 0 K. 2,259 trials on interatomic potentials, ranked by the learned potential PET-MAD, proposed its forms. r²SCAN relaxed the best in a periodic bicrystal, whose boundaries are about 13 Å apart, and this is the lowest that ended soundly, or the simplest that ties with it. It was then set between two perfect crystals at r²SCAN's lattice, which were held at the offset of that bicrystal's grains, and r²SCAN relaxed the 20 Å between them again, in a slab with about 7 Å or more of each. At 1.3 guests per nm², a learned potential proposed the guest's sites, r²SCAN relaxed 10 of them, and the lowest sound one was taken. Each denser cell starts from that site in a smaller repeat, with no new search, so it needn't be the lowest form at its coverage, and whether it would form wasn't calculated. Every cell was relaxed as a bicrystal with guests at one of its two boundaries, whose grains could part and slide, and then between perfect crystals as the clean one was. The guests are an ordered array, and not a random one. The dilute guest had no moment over 0.1 μB, so no cell has spin.", "tests": "On 15 ordered grain boundaries in 11 conductors, 25 Å of each crystal in the slab changed the resistance by at most 0.5%. Relaxing a region about 10 Å thicker around each of those boundaries changed its resistance by at most 2%. As a second code, SIESTA with TBtrans repeated 200 of our smaller ordered boundaries in PBEsol, on the same structures and by the same formula. Of those, 95 had a guest, and 183 were drawn at random. It gave no result on 2 more. Our DFT code's whole resistance differed from SIESTA's by a median 1.3%, and by at most 20%. In seven null tests, in which the guest was the host's own atom in a shaken supercell, the resistance came within 1.5% of the clean boundary's, and our margin for a real change is twice that. Without the refined run, what the guests add in the main method moved by a median 0.2% of the clean boundary's resistance, and by at most 3%, in 51 cells of 19 cases. A null test at copper's coherent twin was then 3.6% off, so without that run the margin is 7% at a boundary that reflects under a tenth.", "lab_check": "We found no usable measurement of what a known amount of an impurity adds to a boundary's resistance. On elemental metals' clean boundaries this method missed its lab check, as in earlier studies, since real polycrystals resisted up to several times as much.", "the_dilute_site": {"about": "In r²SCAN, PBEsol and RPBE, on r²SCAN's structures, scaled to each method's lattice, at a fixed length and at 0 K. A negative energy favours the boundary over the guest's lowest site in the bulk. In 20 tests, twice the area moved such an energy by about 0.04 eV on average (3 to 6% of the mean size), and by 0.2 eV at most. The lab check above isn't of these energies.", "sort": "an added atom", "distance_from_the_boundary's_plane_A": 0.91, "segregation_energy_eV": {"r²SCAN": -3.44, "PBEsol": -3.21, "RPBE": -3.15}}, "by_coverage": [{"guests_per_nm2": 1.3, "guests'_spacing_along_their_rows_and_between_those_A": [9.4, 8.2], "doubts": ["Some of these results are doubtful; see the notes after them."], "results": {"r²SCAN": {"specific_resistance_fOhm_m2": 1.02, "conductance_per_fOhm_m2": 0.4645, "perfect_crystal's_ballistic_conductance_per_fOhm_m2": 0.88, "percent_of_channels_reflected": 47.2, "program's_estimate_of_the_k_sum's_error_in_the_conductance_percent": 0.7}, "PBEsol": {"specific_resistance_fOhm_m2": 0.952, "conductance_per_fOhm_m2": 0.5021, "perfect_crystal's_ballistic_conductance_per_fOhm_m2": 0.962, "percent_of_channels_reflected": 47.8, "program's_estimate_of_the_k_sum's_error_in_the_conductance_percent": 0.8}, "LAK": {"specific_resistance_fOhm_m2": 1.14, "conductance_per_fOhm_m2": 0.4111, "perfect_crystal's_ballistic_conductance_per_fOhm_m2": 0.776, "percent_of_channels_reflected": 47.0, "program's_estimate_of_the_k_sum's_error_in_the_conductance_percent": 0.7}, "PBEsol+SOC": {"specific_resistance_fOhm_m2": 1.16, "conductance_per_fOhm_m2": 0.4184, "perfect_crystal's_ballistic_conductance_per_fOhm_m2": 0.812, "percent_of_channels_reflected": 48.5, "program's_estimate_of_the_k_sum's_error_in_the_conductance_percent": 0.7}}, "clean_boundary's_specific_resistance_fOhm_m2": {"r²SCAN": 0.788, "PBEsol": 0.754, "LAK": 0.857, "PBEsol+SOC": 0.943}, "added_resistance_fOhm_m2": {"r²SCAN": 0.228, "PBEsol": 0.197, "LAK": 0.287, "PBEsol+SOC": 0.216}, "added_as_percent_of_the_clean": {"r²SCAN": 29, "PBEsol": 26, "LAK": 34, "PBEsol+SOC": 23}, "agreement": "All 4 methods with a value have it raise the resistance, by 23% to 34%.", "in_r²SCAN": {"guest's_neighbours_within_1.25_times_its_shortest_bonds_A": {"W": [1.99, 2.0, 2.1, 2.1]}, "widening_over_the_clean_boundary_A": 0.07, "grains'_slide_from_the_start_A": 0.07, "largest_change_in_a_distance_under_3.5_A_from_the_start_A": 0.02, "guest's_Bader_charge_e": -1.27}, "notes_on_the_results": {"doubts": ["In r²SCAN and PBEsol and LAK and PBEsol+SOC this cell or the clean one lacks the second, refined self-consistent run, so their difference is less sure."]}}, {"guests_per_nm2": 3.91, "guests'_spacing_along_their_rows_and_between_those_A": [3.2, 8.1], "doubts": ["Some of these results are doubtful; see the notes after them."], "results": {"r²SCAN": {"specific_resistance_fOhm_m2": 1.53, "conductance_per_fOhm_m2": 0.3754, "perfect_crystal's_ballistic_conductance_per_fOhm_m2": 0.879, "percent_of_channels_reflected": 57.3, "program's_estimate_of_the_k_sum's_error_in_the_conductance_percent": 0.9}, "PBEsol": {"specific_resistance_fOhm_m2": 1.37, "conductance_per_fOhm_m2": 0.4137, "perfect_crystal's_ballistic_conductance_per_fOhm_m2": 0.958, "percent_of_channels_reflected": 56.8, "program's_estimate_of_the_k_sum's_error_in_the_conductance_percent": 0.8}, "LAK": {"specific_resistance_fOhm_m2": 1.79, "conductance_per_fOhm_m2": 0.3256, "perfect_crystal's_ballistic_conductance_per_fOhm_m2": 0.777, "percent_of_channels_reflected": 58.1, "program's_estimate_of_the_k_sum's_error_in_the_conductance_percent": 0.8}, "PBEsol+SOC": {"specific_resistance_fOhm_m2": 1.69, "conductance_per_fOhm_m2": 0.3424, "perfect_crystal's_ballistic_conductance_per_fOhm_m2": 0.813, "percent_of_channels_reflected": 57.9, "program's_estimate_of_the_k_sum's_error_in_the_conductance_percent": 0.8}}, "clean_boundary's_specific_resistance_fOhm_m2": {"r²SCAN": 0.788, "PBEsol": 0.754, "LAK": 0.857, "PBEsol+SOC": 0.943}, "added_resistance_fOhm_m2": {"r²SCAN": 0.738, "PBEsol": 0.619, "LAK": 0.928, "PBEsol+SOC": 0.749}, "added_as_percent_of_the_clean": {"r²SCAN": 94, "PBEsol": 82, "LAK": 108, "PBEsol+SOC": 79}, "agreement": "All 4 methods with a value have it raise the resistance, by 79% to 108%.", "in_r²SCAN": {"guest's_neighbours_within_1.25_times_its_shortest_bonds_A": {"W": [2.02, 2.04, 2.18, 2.18]}, "widening_over_the_clean_boundary_A": 0.17, "grains'_slide_from_the_start_A": 0.32, "largest_change_in_a_distance_under_3.5_A_from_the_start_A": 0.19, "guest's_Bader_charge_e": -1.27}, "notes_on_the_results": {"doubts": ["In r²SCAN and PBEsol and LAK and PBEsol+SOC this cell or the clean one lacks the second, refined self-consistent run, so their difference is less sure."]}}], "the_boundary": {"about": "In r²SCAN, for the clean boundary in the periodic bicrystal. A bond joins atoms within 3.83 Å. An atom is disturbed if its neighbours lie, as a root mean square, over a tenth of the shortest bond from their places in either grain.", "lattice_constants_A": [3.169, 3.169, 3.169], "energy_J_m2": 2.472, "excess_volume_A3_per_A2": 0.27, "repeat's_area_A2": 25.6, "the_boundary's_plane_is": "a mirror", "disturbed_atoms_per_nm2": 23.4, "net_bonds_missing_per_nm2": 11.7, "shortest_distances_A": {"bicrystal": {"W–W": 2.57}, "bulk": {"W–W": 2.74}}}, "structure_at_3.91_guests_per_nm2": {"guest's_place_among_the_atoms_between_counted_from_0": 15, "repeat_in_the_plane_A": [[3.169, 0.0, 0.0], [-1.5845, 8.0794, 0.0]], "lower_crystal": {"fills_the_heights_below_A": 3.231, "vectors_A": [[3.169, 0.0, 0.0], [1.5845, 8.0794, 0.0], [0.0, -3.1074, 0.6215]], "atoms_A": [["W", -0.792, 4.035, 6.65]]}, "atoms_between_A": [["W", 2.377, 3.413, 3.541], ["W", 2.377, 0.304, 4.161], ["W", 0.792, 5.277, 4.786], ["W", 0.792, 2.168, 5.404], ["W", -0.792, 7.136, 6.028], ["W", -0.792, 4.038, 6.648], ["W", 2.377, 0.919, 7.258], ["W", 0.792, 5.89, 7.918], ["W", 0.792, 2.806, 8.491], ["W", -0.792, 7.725, 9.103], ["W", -0.792, 4.613, 9.791], ["W", 2.377, 1.603, 10.286], ["W", 0.792, 6.409, 11.056], ["W", 0.792, 3.483, 11.811], ["W", 0.792, 0.449, 11.961], ["O", -0.792, 6.591, 12.537], ["W", 2.377, 1.899, 13.435], ["W", -0.792, 4.983, 13.798], ["W", -0.792, 8.052, 14.673], ["W", 0.792, 3.156, 15.156], ["W", 0.792, 6.169, 15.771], ["W", 2.377, 1.223, 16.435], ["W", -0.792, 4.337, 17.029], ["W", -0.792, 7.433, 17.682], ["W", 0.792, 2.479, 18.273], ["W", 0.792, 5.578, 18.895], ["W", 2.377, 0.608, 19.526], ["W", 2.377, 3.713, 20.144], ["W", -0.792, 6.821, 20.771], ["W", 0.792, 1.849, 21.386], ["W", 0.792, 4.956, 22.011], ["W", 0.792, 8.065, 22.634], ["W", 2.377, 3.092, 23.253]], "upper_crystal": {"fills_the_heights_above_A": 23.563, "vectors_A": [[-3.169, 0.0, 0.0], [-1.5845, -8.0794, 0.0], [0.0, 3.1074, 0.6215]], "atoms_A": [["W", -0.792, 3.717, 20.145]]}}, "run_times": ["r²SCAN relaxation between two leads, in our DFT code (54 atoms): 9 s on one H200.", "r²SCAN relaxation of a bicrystal and its third vector, in our DFT code, 2 runs (126 to 127 atoms): 64 to 149 s each on 32 vCPUs (AMD EPYC).", "r²SCAN relaxation between two leads, in our DFT code, 2 runs (55 to 160 atoms): 83 to 446 s each on 32 vCPUs (AMD EPYC).", "r²SCAN transmission in our DFT code (238 atoms): 470 s on one H100.", "PBEsol transmission in our DFT code (238 atoms): 410 s on one H100.", "LAK transmission in our DFT code, 2 runs (80 to 238 atoms): 126 to 558 s each on one H100.", "transmission in our DFT code, with no result as it ran out of memory: 215 s on one H100.", "PBEsol+SOC transmission in our DFT code, in which at least one calculation stopped for want of memory: 3 s on 32 vCPUs (AMD EPYC).", "PBEsol+SOC transmission in our DFT code, 3 runs (80 to 238 atoms): 279 to 7,812 s each on one H100.", "r²SCAN transmission in our DFT code, 2 runs (80 to 81 atoms): 662 to 1,292 s each on 32 vCPUs (AMD EPYC).", "PBEsol transmission in our DFT code, 2 runs (80 to 81 atoms): 508 to 1,215 s each on 32 vCPUs (AMD EPYC).", "r²SCAN relaxation of a bicrystal and its third vector, in our DFT code, 2 runs (42 to 43 atoms): 43 to 136 s each on 16 vCPUs (AMD EPYC 9755, Intel Xeon).", "LAK transmission in our DFT code (81 atoms): 2,698 s on 32 vCPUs (Intel Xeon)."]}